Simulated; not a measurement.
{"formula": "MgAl3SiO6(BO3)", "space_group": "Pnma", "property": "band gap", "method": {"name": "HSE06, without phonons or spin–orbit coupling, but for the values that name the coupling", "program": "dft"}, "structure": {"cell": {"a": 10.966, "b": 5.762, "c": 10.337}, "sites": [["Mg", "4c", 0.2186, 0.25, 0.0923], ["Al", "4a", 0, 0, 0], ["Al", "4b", 0, 0, 0.5], ["Al", "4c", 0.4476, 0.25, 0.2262], ["Si", "4c", 0.2632, 0.25, 0.4338], ["B", "4c", 0.4992, 0.25, 0.7511], ["O", "4c", 0.0031, 0.25, 0.8789], ["O", "4c", 0.0224, 0.25, 0.1187], ["O", "4c", 0.1197, 0.25, 0.4746], ["O", "4c", 0.2877, 0.25, 0.2752], ["O", "4c", 0.3995, 0.25, 0.047], ["O", "8d", 0.0015, 0.5452, 0.3193], ["O", "8d", 0.1709, 0.5222, 0.9925]], "relaxed_in": "r²SCAN", "starting_structure": "a calculated one from the Materials Project"}, "values": {"band_gap_eV": 6.75, "gap_type": "direct", "valence_top_at": "Γ", "conduction_bottom_at": "Γ", "least_direct_gap_eV": 6.75, "band_gap_with_spin_orbit_eV": 6.75}, "ground_state": {"method": "r²SCAN", "program": "dft", "energy_above_hull_meV_per_atom": 0, "band_gap_eV": 5.58, "magnetic_order": "none"}, "notes_on_the_results": {"notes": ["Spin–orbit coupling doesn't change the gap in r²SCAN on this structure, and so is taken not to change HSE06's."], "on_the_method": {"known_error": "In our tests on 19 crystals other than halides to which it gave over 6 eV, HSE06 missed the measured gap, mostly an edge of absorption, by 0.65 eV on average, and was usually too narrow."}}, "run_times": {"this_property": ["HSE06 single point with band energies (60 atoms, 8 k-points, bands at 4 k-points): 22 s on 32 vCPUs (AMD EPYC).", "r²SCAN+SOC single point with band energies (60 atoms, 16 k-points, with a search for the band edges over many further k-points): 50 s on 16 vCPUs (AMD EPYC).", "Together these used 25 vCPU-minutes.", "Of these, the runs added for a study of the band edges with spin–orbit coupling (methods run: r²SCAN+SOC) used 13 vCPU-minutes.", "A calculation may also rest on runs that weren't added for it."]}}